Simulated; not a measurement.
{"fragment": "CH2CH2CCCHCHC", "formula": "C7H6", "face": "Ir(211)", "about": "Part of a network of reactions for the thermal atomic layer deposition of Ir on itself. The slab was cut from the crystal at rev-vdW-DF2's lattice (a = 3.859 Å), and is 8.5 Å thick, with its lowest 50% of atoms held. It has (111) terraces three atoms wide, between (100) steps. In rev-vdW-DF2's tests of this slab with Cl, CO and an adatom, a finer k-mesh than the energies' moved an energy of adsorption by up to 0.008 eV (0.4%), a wider cell (where the site was the same) by 0.009 eV (0.5%), and more held layers by 0.02 eV (1.2%), where the percentages are of those energies' mean size.", "method": "Plane-wave PAW DFT. rev-vdW-DF2 made the structures and vibrations, from starts that learned potentials proposed, and r²SCAN+rVV10, optB88-vdW and RPBE are single points on those structures. optB88-vdW is close kin to rev-vdW-DF2, so their agreement shows little, and RPBE has no dispersion, so it binds large fragments too weakly. A star marks what is adsorbed. Each fragment is alone in its cell on a clean face, where a film that grows is crowded and rough. Energies are electronic, with no zero-point energy unless they say so. The slab is Ir72, with its lowest 36 atoms held, in a cell of 1.09 nm² by 25 Å, with a dipole correction. Its k-mesh is 2×2 shifted for structures and 3×3 shifted for energies, which are extrapolated from a Gaussian smearing of 0.2 eV. Each energy had a search for lower electronic states. rev-vdW-DF2's also tested for a magnet, and the other methods have spin only where it found one. Free molecules and solids were relaxed in rev-vdW-DF2 too, in cells and meshes of their own, and each method has one cutoff for them and the slab. Atoms count as bonded within 1.22 times the sum of their covalent radii plus 0.1 Å, and hollows of different stacking aren't told apart. Wavenumbers are with the slab held still, so by the reduced mass the stretch of a bond to one of its atoms is too low, by up to about half where that atom is much the lighter.", "search": "The learned potential PET-MAD relaxed 112 starts, which were made by docking it at random sites. It then tried 96 changes to the lowest. Another learned potential relaxed 144 more starts. DFT relaxed 5 of the proposed structures.", "known_errors": ["Against 9 binding energies of H, O and small molecules on Ru, Rh and Ir, derived from measurements, the mean absolute error was 0.33 eV (29% of the mean size) in rev-vdW-DF2, 0.49 (43%) in r²SCAN+rVV10, 0.33 (29%) in optB88-vdW and 0.29 (25%) in RPBE. In rev-vdW-DF2, all of them were too strong. RPBE's error is mostly that of NH₃ and two alkanes, which it binds too weakly or not at all. In rev-vdW-DF2, 7 differences between them of over 0.2 eV (0.61 on average) were 25% off, and 100% had the right sign. So rev-vdW-DF2 missed our pass mark (0.2 eV and 25%, with differences under 50% off and 85% right in sign). Trends between faces are barely tested. No measured case had a halogen, a precursor or a large ligand, or was on Mo or a compound.", "A random 75 early fragments were searched again, about three times as hard and from another seed. In rev-vdW-DF2 that found a state over 0.1 eV lower (3% of a mean formation energy) in 6 of them, by at most 0.8 eV. The larger ones among them had had about 50 to 65 starts on PET-MAD, where later ones have 112."], "first_starts_that_became_something_else_on_PET-MAD": {"cyclo[C(CCHCHC)CH2CH2]*": 5, "cyclo[CCCH(CHC)CH2CH2]*": 3, "cyclo[CCH(CCCH2CH2)CH]*": 2, "cyclo[CCCH2CH2CH(C)CH]*": 1, "others": 5}, "formation_energy_eV": {"reaction": "7 CH4(g) → CH2CH2CCCHCHC* + 11 H2(g)", "rev-vdW-DF2": 5.65, "r²SCAN+rVV10": 6.17, "optB88-vdW": 5.96, "RPBE": 8.5, "range": "2.85 eV, 43% of their mean size (0.52 eV without RPBE)", "signs": "agree"}, "in_rev-vdW-DF2": {"bonded": "C to 3 Ir; C to 1 Ir (×3); C to 2 Ir (×2)", "bonds_to_the_slab_Å": {"C1–Ir(s)": [1.99, 2.01, 2.08], "C2–Ir(s)": [2.37], "C4–Ir(s)": [2.18], "C6–Ir(s)": [2.07, 2.13], "C7–Ir(s)": [2.11, 2.11], "C11–Ir(s)": [2.15]}, "own_bonds_Å": {"C1–C2": 1.46, "C2–C4": 1.47, "C4–C6": 1.44, "C6–C7": 1.45, "C7–C8": 1.52, "C8–C11": 1.53}, "bader_charge_e": -0.75, "bader_charges_e": {"C1": -0.34, "C2": -0.06, "C4": -0.07, "C6": -0.21, "C7": -0.19, "C8": 0.05, "C11": -0.11}, "work_function_eV": {"clean": 5.53, "with_it": 4.75}, "d_band_centre_of_the_bonded_atoms_when_clean_eV": -2.12, "largest_move_of_a_slab_atom_Å": 0.19, "wavenumbers_cm-1": "152 197 226 290 316 361 395 419 431 441 478 529 555 660 677 707 791 842 862 898 959 1004 1063 1077 1098 1110 1190 1207 1261 1290 1359 1378 1387 2857 2888 2924 2985 3023 3059", "poses_and_their_eV_above_it_on_the_structures_mesh": [["C to 3 Ir; C to 1 Ir (×3); C to 2 Ir (×2)", 0.0], ["C to 3 Ir; C to 1 Ir (×2); C to 2 Ir (×3); H to 1 Ir", 0.13], ["C to 2 Ir; C to 1 Ir (×3)", 0.26], ["C to 2 Ir; C to 1 Ir (×3)", 0.3], ["C to 3 Ir; C to 1 Ir (×3)", 0.35]], "structure_Å": "C1 0.00 0.00 0.13; C2 -0.55 -0.71 1.28; H3 0.12 -1.04 2.08; C4 -1.87 -0.16 1.63; H5 -2.27 -0.26 2.64; C6 -2.41 0.78 0.67; C7 -3.41 1.83 0.70; C8 -3.30 2.91 1.76; H9 -3.81 2.56 2.69; H10 -2.23 3.01 2.01; C11 -3.85 4.28 1.38; H12 -3.53 5.03 2.12; H13 -4.95 4.27 1.36; Ir(s) 0.69 -1.06 -1.41; Ir(s) -1.45 0.75 -1.17; Ir(s) 1.06 1.56 -0.57; Ir(s) -0.80 -2.73 0.06; Ir(s) -3.02 -1.18 0.07; Ir(s) -3.55 2.46 -1.30; Ir(s) -5.04 0.69 0.01; Ir(s) -3.24 5.02 -0.55"}, "run_times": ["a search for a fragment's poses with the learned potential PET-MAD (85 atoms): 1,144 s on 16 vCPUs (Intel Xeon).", "relaxations with a learned potential, and not DFT (85 atoms): 23 s on one shared H100.", "rev-vdW-DF2 relaxation of a slab, 6 runs (72 to 85 atoms): 37 to 168 s each on 16 vCPUs (AMD EPYC).", "rev-vdW-DF2 single point on a slab, with a search for lower electronic states, 3 runs (72 to 85 atoms): 23 to 337 s each on 16 vCPUs (AMD EPYC).", "r²SCAN+rVV10 single point on a slab, with a search for lower electronic states, 2 runs (72 to 85 atoms): 120 to 544 s each on 16 vCPUs (AMD EPYC, Intel Xeon).", "optB88-vdW single point on a slab, with a search for lower electronic states, 2 runs (72 to 85 atoms): 48 to 170 s each on 16 vCPUs (AMD EPYC, Intel Xeon).", "RPBE single point on a slab, with a search for lower electronic states, 2 runs (72 to 85 atoms): 37 to 63 s each on 16 vCPUs (AMD EPYC, Intel Xeon).", "rev-vdW-DF2 force constants of an adsorbate by finite differences in the DFT code, 3 runs (85 atoms): 468 to 1,116 s each on 16 vCPUs (AMD EPYC, Intel Xeon)."]}